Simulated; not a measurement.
{"formula": "NaIrO3", "space_group": "Cmcm", "property": "Mössbauer parameters", "of": {"nucleus": "193Ir"}, "method": {"name": "r²SCAN", "program": "our DFT code", "known_error": "In our tests its isomer shifts missed 7 measured ones by 0.12 mm/s on average, of a range of 2.5, but none was in an alloy."}, "notes": ["The parameters are for atoms at rest. They are calculated with harder PAW data than usual. Velocities are for the γ ray of 73 keV. The splitting has the sign of eQVzz, for the ground level's tabulated quadrupole moment Q of +751 mb (Stone, IAEA, INDC(NDS)-0833, 2021).", "The isomer shift is against Ir metal, from the density at the nucleus by a straight line that is fitted to the measured shifts of 7 sites. So few sites make the known error itself unsure, and five of them are complex ions, which we calculated in salts of our own choice. We have compared this nucleus's splitting with measurement in only one oxide, where they agreed.", "Spin–orbit coupling is left out, which can move the gradients at and beside Ir. In our tests it moved some heavy elements' by next to nothing, and Bi's in Bi₂Se₃ by over half.", "In our repeats, our DFT code's and VASP's largest splittings of this nucleus differed by over a quarter in 8 of 34 crystals."], "structure": {"cell": {"a": 3.067, "b": 10.166, "c": 7.152}, "sites": [["Na", "4c", 0, 0.2515, 0.25], ["Ir", "4a", 0, 0, 0], ["O", "4c", 0, 0.9277, 0.25], ["O", "8f", 0, 0.385, 0.5574]], "relaxed_in": "r²SCAN", "starting_structure": "a calculated one from the Materials Project"}, "values": {"sites": {"Ir": {"isomer_shift_mm_per_s": 0.04}}}, "ground_state": {"method": "r²SCAN", "program": "our DFT code", "energy_above_hull_meV_per_atom": 0, "magnetic_order": "none"}, "repeats": [{"of": "a Mössbauer calculation", "report": ["Mössbauer parameters of ¹⁹³Ir, by VASP in r²SCAN, for the crystal at rest and without moments. Every atom is held where it was in our DFT code's calculation of the quadrupole splitting.", "Ir: quadrupole splitting +2.43 mm/s, from Vzz = +14.5 towards a neighbouring O and η = 0.75.", "Vzz is in 10²¹ V/m², and the splitting is for Q = +751 mb.", "Spin–orbit coupling is left out, which can move the gradients at and beside Ir.", "By ABINIT in r²SCAN, with every atom held where it was in our DFT code's calculation, the isomer shift of ¹⁹³Ir is −0.13 mm/s at Ir. ABINIT freezes the core electrons, so it has a straight-line calibration of its own, which misses 7 measured sites by 0.18 mm/s on average.", "ABINIT's shift is for our DFT code's structure, and comes from a line of its own, fitted to nearly the same measured crystals. The number of sites follows from the structure, which the repeat holds, so it isn't checked."]}], "notes_on_the_results": {"notes": ["By Löwdin's projections, Ir's d orbitals hold 6.85 electrons, and dxy + dx²−y² − (dxz + dyz)/2 − dz² is +0.35, with z along the axis of Vzz. These counts move charge from anions to cations, so they compare only between sites with like neighbours, and to about 0.03 electron. A positive imbalance makes Vzz more positive, but uneven p orbitals, which aren't counted, often outweigh it."]}, "run_times": {"this_property": ["Our DFT code, r²SCAN single point with electric field gradients, 2 runs (10 atoms, 800 eV cutoff): 20 s (1,800 k-points) and 33 s (3,600 k-points) on 16 vCPUs (AMD EPYC).", "Our DFT code, r²SCAN single point (10 atoms, 864 k-points, spin-polarised): 41 s on 16 vCPUs (AMD EPYC).", "Together these used 25 vCPU-minutes."]}}